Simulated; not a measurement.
{"formula": "KCuVCl6", "space_group": "C2", "property": "relaxed structure and formation energy", "method": {"name": "r²SCAN+U+rVV10 (U = 1 eV on V)", "program": "dft", "known_error": "On oxides and halides with a U in our tests, it missed measured formation enthalpies by 0.03 eV per atom and volumes by 2% on average. Its competing phases and elements may have used any of our builds. Put on one zero, their energies agreed within 0.13 meV per atom in nine of ten, but about one magnetic run in fifty ended in another state."}, "notes": ["A learned potential took the relaxation's first steps, and DFT finished it. No distortion of lower symmetry was looked for, except any that an order of spins or orbitals brings, so the crystal may be unstable against one.", "The hull is built from a list of measured and predicted phases of these elements, in the same method. Most of those were relaxed by a learned potential and then loosely by DFT, which in a few left the potential's cell as it was.", "The energies of the metals with a U, and of O₂, F₂ and Cl₂, each have a shift that is fitted to measured formation enthalpies.", "A label such as Cl1 counts that element's sites, in the structure's order.", "The formation energy is relative to bcc K, fcc Cu, V's fitted energy and Cl₂'s fitted energy.", "Our list of phases has no other structure of this formula, so none was compared.", "r²SCAN binds monovalent Cu in halides too weakly against divalent Cu and the metal, by 0.3 to 0.5 eV for each Cu atom in our tests against measurement. So it makes the real CuCl, CuBr and CuI unstable, and halides with less Cu too stable.", "r²SCAN+U+rVV10 can choose the wrong magnetic order, or give one to a crystal that really has none.", "With a U, an order of the d orbitals can distort a crystal far more than it really does."], "caution": "Some of these results are doubtful; see the notes after them.", "structure": {"cell": {"a": 6.559, "b": 10.421, "c": 6.725, "beta": 94.49}, "sites": [["K", "2a", 0, 0, 0], ["Cu", "2b", 0, 0.6911, 0.5], ["V", "2b", 0, 0.3464, 0.5], ["Cl", "4c", 0.1227, 0.5282, 0.7059], ["Cl", "4c", 0.1657, 0.2123, 0.7306], ["Cl", "4c", 0.1914, 0.842, 0.6793]], "relaxed_in": "r²SCAN+U+rVV10 (U = 1 eV on V)", "before_relaxation": {"source": "a calculated one from the Alexandria database", "space_group": "P312", "cell": {"a": 6.344, "c": 6.959}, "sites": [["K", "1a", 0, 0, 0], ["Cu", "1d", "1/3", "2/3", 0.5], ["V", "1f", "2/3", "1/3", 0.5], ["Cl", "6l", 0.3767, 0.0147, 0.6934]]}}, "values": {"formation_energy_eV_per_atom": -1.402, "energy_above_hull_meV_per_atom": 22, "band_gap_eV": 0.84, "gap_is_direct": false, "least_direct_gap_eV": 0.87, "density_g_per_cm3": 2.65, "volume_Å3_per_atom": 25.46, "magnetic_order": "ferrimagnetic", "kind_of_order_is_decided_in_this_method": false, "net_moment_μB_per_formula_unit": 1.0, "dimensions_of_bonding": 3, "is_polar": true, "nearest_neighbours_Å": {"Cu–Cl": 2.29, "V–Cl": 2.3, "K–Cl": 3.06}, "neighbours": {"K": "6 Cl (4 at 3.06 and 2 at 3.11 Å) [KCl₆ octahedron, angles 78 to 115°]", "Cu": "6 Cl (2 at 2.29, 2 at 2.30 and 2 at 2.79 Å) [CuCl₆ octahedron, uneven bonds, angles 79 to 98°]", "V": "6 Cl (2 at 2.30, 2 at 2.44 and 2 at 2.45 Å) [VCl₆ octahedron, angles 78 to 105°]", "Cl1": "1 Cu at 2.30 Å, 1 V at 2.45 Å (Cu–Cl–V 98°) and 1 K at 3.06 Å", "Cl2": "1 V at 2.30 Å, 1 Cu at 2.79 Å and 1 K at 3.11 Å", "Cl3": "1 Cu at 2.29 Å, 1 V at 2.44 Å (Cu–Cl–V 101°) and 1 K at 3.06 Å"}, "shortest_distances_of_other_pairs_Å": {"Cu–V": 3.59}, "lowest_mixture_of_other_formulas": [{"formula": "K3VCl6", "space_group": "P2_1/c", "share_of_atoms": 0.37, "formation_energy_eV_per_atom": -1.991, "structure_is_by_analogy": true}, {"formula": "CuCl2", "space_group": "C2/m", "share_of_atoms": 0.333, "formation_energy_eV_per_atom": -0.73, "structure_is_from": "the Materials Project"}, {"formula": "VCl3", "space_group": "P-1", "share_of_atoms": 0.296, "formation_energy_eV_per_atom": -1.498, "structure_is_from": "the Materials Project"}], "energy_above_that_mixture_meV_per_atom": 22}, "notes_on_the_results": {"notes": ["The crystal's relaxation began in space group P312 with 9 atoms in the primitive cell, and didn't keep that symmetry.", "Through its 6 Cl, Cu shares edges with 3 V. Through its 6 Cl, V shares edges with 3 Cu. That count leaves out K.", "The magnetic order is undecided, since the lowest states are too close to rank with confidence.", "The gap depends on the order: in r²SCAN+U+rVV10 and on the same k-points, another state, with opposed spins and no net moment, has a gap that is 0.10 eV wider.", "Occupations of the d shells' natural orbitals, out of 1 for each spin, with U = 1 eV on V: V, majority 0.98 × 2, 0.33, 0.24, 0.17 and minority 0.24, 0.21, 0.11, 0.07, 0.06.", "The electrons with a U may settle in several states, and this is the lowest that a search found in this cell. The orbitals with a U have less symmetry than the starting structure, and the atoms were free to follow.", "The band gap is indirect, from a point near k = (0, 0.39, 0.5) to the zone-boundary point k = (0, 1, 0.5). Both edges of the gap belong to the majority spin. The least direct gap within one spin lies at the zone-boundary point k = (0, 1, 0.5). Here k is in the reciprocal axes of the conventional cell.", "The crystal has moments on Cu, which has no U, and in our tests on such compounds the gap in r²SCAN+U+rVV10 was typically a third of HSE06's."]}, "run_times": {"relaxation_and_ground_state": ["The learned potential PET-OMat, first guess at the structure, which DFT may not use (9 atoms): 7 s on 4 vCPUs (AMD EPYC).", "r²SCAN+U+rVV10 single point (9 atoms, 4×4×4 k-mesh, spin-polarised): 92 s on 4 vCPUs (Intel Xeon).", "r²SCAN+U+rVV10 search for the lowest filling of the orbitals, 3 runs (9 atoms, 12 k-points, spin-polarised, light settings): 28 s to 7.2 min each on 4 vCPUs (Intel Xeon), summing to 10 min.", "r²SCAN+U+rVV10 single point, 11 runs (9 atoms): from 25 s (3×3×3 k-mesh, spin-polarised, light settings) to 84 s (4×4×4 k-mesh, spin-polarised) on 4 vCPUs (Intel Xeon), summing to 8.8 min.", "r²SCAN+U+rVV10 single point, 22 runs (spin-polarised): from 6 s (9 atoms, 100 k-points, light settings) to 61 s (18 atoms, 96 k-points) on 16 vCPUs, summing to 8.5 min.", "r²SCAN+U+rVV10 relaxation, 4 runs (spin-polarised): from 29 s (9 atoms, 81 k-points, 7 steps) to 82 s (18 atoms, 48 k-points, 6 steps) on 16 vCPUs (Intel Xeon), summing to 3.7 min.", "r²SCAN+U+rVV10 single point with band energies, 2 runs (9 atoms, 192 k-points, spin-polarised): 27 s (bands at 14 k-points) and 47 s (bands at 150 k-points) on 16 vCPUs (Intel Xeon).", "Together these used 5.0 vCPU-hours."]}}